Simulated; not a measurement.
{"formula": "Nb4O5", "space_group": "P4_2/nmc", "property": "effective masses", "method": {"name": "r²SCAN without spin–orbit coupling or phonons, as the bare bands' conductivity masses, averaged over each edge's carriers at 300 K", "program": "The DFT code and BoltzTraP2 26.3.1", "known_error": "We have no test on magnets, whose masses depend strongly on the functional."}, "notes": ["A carrier's mass is the harmonic mean over directions.", "The distance to the next band is the least at one k-point, among the states within 0.1 eV of the edge.", "The masses are averaged over magnetic domains.", "The moments are held in their order, which a real crystal may have lost at 300 K. Another order, even of nearly the same energy, can halve or double a heavy mass.", "The remaining notes are on the crystal's structure and ground state.", "r²SCAN can choose the wrong magnetic order, or give one to a crystal that really has none."], "caution": "Some of these results are doubtful; see the notes after them.", "values": {"electron_mass_mₑ": 2.7, "electron_masses_by_direction_mₑ": {"in the ab plane": 2.9, "along c": 2.5}, "electron_density_of_states_mass_mₑ": 4.5, "effective_density_of_conduction_states_at_300_K_per_cm3": 2.4e+20, "distance_to_the_next_conduction_band_of_its_spin_eV": 0.0, "hole_mass_mₑ": 2.1, "hole_masses_by_direction_mₑ": {"in the ab plane": 1.8, "along c": 3.1}, "hole_density_of_states_mass_mₑ": 3.2, "effective_density_of_valence_states_at_300_K_per_cm3": 1.4e+20, "distance_to_the_next_valence_band_of_its_spin_eV": 0.0}, "structure": {"origin_choice": 2, "cell": {"a": 6.657, "c": 4.818}, "sites": [["Nb", "8g", 0.25, 0.046, 0.0456], ["O", "2a", 0.75, 0.25, 0.75], ["O", "8f", 0.5365, 0.4635, 0.25]], "relaxed_in": "r²SCAN", "starting_structure": "a measured one from the Crystallography Open Database"}, "ground_state": {"method": "r²SCAN", "program": "dft", "energy_above_hull_meV_per_atom": 14, "magnetic_order": "antiferromagnetic"}, "notes_on_the_results": {"notes": ["Two bands of one spin meet at the conduction bottom.", "The gap of these bands, 0.30 eV, is well under HSE06's, 0.87, but HSE06 can overstate the gaps of such compounds, so either may be the nearer.", "The real crystal may be a metal, without these band edges.", "The magnetic cell is twice as large as the crystal's primitive cell. That folds the bands, so the next band can be the same one, brought from another wavevector.", "The remaining notes are on the crystal's structure and ground state.", "In r²SCAN, a gap as narrow as this crystal's is often half the real one, or less."]}, "run_times": {"this_property": ["r²SCAN single point with band energies, 7 runs (36 atoms, 216 k-points, spin-polarised): from 78 s (bands at 2 k-points) to 3.9 min (bands at 320 k-points) on 16 vCPUs, summing to 18 min.", "BoltzTraP2, band interpolation and Boltzmann transport (36 atoms, 20 bands, 467 irreducible k-points): 21 s on 4 vCPUs (AMD EPYC).", "Together these used 4.9 vCPU-hours."]}}